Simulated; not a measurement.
{"series": "Core levels after adsorption of SiH2I2 on monoclinic ZrO₂(-111)", "what_changes": "how the surface is ended", "about": "These values are gathered from the members' own records, and the series may have further members that aren't given here. A pair of members is compared in the methods that have both. The methods disagree on it if two put it in opposite orders, each by more than any stated margin, and it's otherwise too close to tell if one is within that margin. Signs are counted likewise. A percentage is null where the mean size is within the margin. Agreement between methods doesn't show that they're right.", "quantities": [{"quantity": "Si 2p3/2 binding energy from the clean face's vacuum level, in eV", "methods_and_checks": ["Plane-wave PAW DFT in VASP 6.6.1, as the difference of total energies with and without a core hole, corrected on a surface for the hole's periodic images. Each functional takes the same structure, which r²SCAN+rVV10 in our DFT code relaxed, mostly from a learned potential's proposal. Each element's binding energies are tied to one measured line, so the functionals' agreement on their size shows little, and it's their changes between members that test them. The runs have a frozen core, and on our test molecules r²SCAN's 2p shifts of Al, Si, P and S were on average 6 to 7% larger than all-electron PySCF's, by up to 0.6 eV, and some metals' were off by as large a share or more. A small shift whose initial- and final-state parts nearly cancel can be off by a larger one. A member with unlike atoms of an element gives the sort that its note names. Unless the quantity names an element, that atom can be of another element from one member to the next, as the one that binds comes first. Outside metals each face has its own zero, its vacuum level, so a change of binding energy between faces includes that of their potentials, and spectra wouldn't show it as it stands. Members can differ in their site and coverage, and their own records have the known errors."], "members": [{"member": "bare monoclinic ZrO₂(-111)", "note": "2p3/2 of Si in SiH2I2, bonded to 2 H and I, and to O of the surface; its own record has a doubt; its sort is unchecked against measurements", "r²SCAN": 106.74, "HSE06": 106.86, "PBEsol": 106.63}, {"member": "hydroxylated monoclinic ZrO₂(-111), with 4.5 bridging OH per nm²", "note": "2p3/2 of Si in SiH2I2, bonded to 2 H and 2 I, and to 2 O of the surface; its sort is unchecked against measurements", "r²SCAN": 105.97, "HSE06": 106.1, "PBEsol": 105.87}], "agreement": {"margin": 0.1, "all methods": {"on_each_member's_sign": {"agree": 2, "disagree": 0}, "on_each_pair's_order": {"agree": 1, "disagree": 0}}, "HSE06 against r²SCAN": {"on_each_member's_sign": {"agree": 2, "disagree": 0}, "on_each_pair's_order": {"agree": 1, "disagree": 0}, "mean_difference": 0.125, "mean_absolute_difference_as_percent_of_the_mean_size": 0.1, "mean_absolute_difference_in_changes_between_members_as_percent_of_their_mean_size": 1.3}, "PBEsol against r²SCAN": {"on_each_member's_sign": {"agree": 2, "disagree": 0}, "on_each_pair's_order": {"agree": 1, "disagree": 0}, "mean_difference": -0.105, "mean_absolute_difference_as_percent_of_the_mean_size": 0.1, "mean_absolute_difference_in_changes_between_members_as_percent_of_their_mean_size": 1.3}}}, {"quantity": "shift from free SiH2I2's Si bonded to 2 H and 2 I, in eV", "methods_and_checks": ["Plane-wave PAW DFT in VASP 6.6.1, as the difference of total energies with and without a core hole, corrected on a surface for the hole's periodic images. Each functional takes the same structure, which r²SCAN+rVV10 in our DFT code relaxed, mostly from a learned potential's proposal. Each element's binding energies are tied to one measured line, so the functionals' agreement on their size shows little, and it's their changes between members that test them. The runs have a frozen core, and on our test molecules r²SCAN's 2p shifts of Al, Si, P and S were on average 6 to 7% larger than all-electron PySCF's, by up to 0.6 eV, and some metals' were off by as large a share or more. A small shift whose initial- and final-state parts nearly cancel can be off by a larger one. A member with unlike atoms of an element gives the sort that its note names. Unless the quantity names an element, that atom can be of another element from one member to the next, as the one that binds comes first. Outside metals each face has its own zero, its vacuum level, so a change of binding energy between faces includes that of their potentials, and spectra wouldn't show it as it stands. Members can differ in their site and coverage, and their own records have the known errors."], "members": [{"member": "bare monoclinic ZrO₂(-111)", "note": "2p3/2 of Si in SiH2I2, bonded to 2 H and I, and to O of the surface; counted from free SiH2I2's Si bonded to 2 H and 2 I; its own record has a doubt; its sort is unchecked against measurements", "r²SCAN": -1.29, "HSE06": -1.21, "PBEsol": -1.34}, {"member": "hydroxylated monoclinic ZrO₂(-111), with 4.5 bridging OH per nm²", "note": "2p3/2 of Si in SiH2I2, bonded to 2 H and 2 I, and to 2 O of the surface; counted from free SiH2I2's Si bonded to 2 H and 2 I; its sort is unchecked against measurements", "r²SCAN": -2.05, "HSE06": -1.97, "PBEsol": -2.1}], "agreement": {"margin": 0.1, "all methods": {"on_each_member's_sign": {"agree": 2, "disagree": 0}, "on_each_pair's_order": {"agree": 1, "disagree": 0}}, "HSE06 against r²SCAN": {"on_each_member's_sign": {"agree": 2, "disagree": 0}, "on_each_pair's_order": {"agree": 1, "disagree": 0}, "mean_difference": 0.08, "mean_absolute_difference_as_percent_of_the_mean_size": 4.8, "mean_absolute_difference_in_changes_between_members_as_percent_of_their_mean_size": 0.0}, "PBEsol against r²SCAN": {"on_each_member's_sign": {"agree": 2, "disagree": 0}, "on_each_pair's_order": {"agree": 1, "disagree": 0}, "mean_difference": -0.05, "mean_absolute_difference_as_percent_of_the_mean_size": 3.0, "mean_absolute_difference_in_changes_between_members_as_percent_of_their_mean_size": 0.0}}}, {"quantity": "I 3d5/2 binding energy from the clean face's vacuum level, in eV", "methods_and_checks": ["Plane-wave PAW DFT in VASP 6.6.1, as the difference of total energies with and without a core hole, corrected on a surface for the hole's periodic images. Each functional takes the same structure, which r²SCAN+rVV10 in our DFT code relaxed, mostly from a learned potential's proposal. Each element's binding energies are tied to one measured line, so the functionals' agreement on their size shows little, and it's their changes between members that test them. The runs have a frozen core, and on our test molecules r²SCAN's 2p shifts of Al, Si, P and S were on average 6 to 7% larger than all-electron PySCF's, by up to 0.6 eV, and some metals' were off by as large a share or more. A small shift whose initial- and final-state parts nearly cancel can be off by a larger one. A member with unlike atoms of an element gives the sort that its note names. Unless the quantity names an element, that atom can be of another element from one member to the next, as the one that binds comes first. Outside metals each face has its own zero, its vacuum level, so a change of binding energy between faces includes that of their potentials, and spectra wouldn't show it as it stands. Members can differ in their site and coverage, and their own records have the known errors."], "members": [{"member": "bare monoclinic ZrO₂(-111)", "note": "3d5/2 of I in SiH2I2, bonded to Zr of the surface; its own record has a doubt; its sort is unchecked against measurements", "r²SCAN": 624.15, "HSE06": 624.2, "PBEsol": 624.26}, {"member": "hydroxylated monoclinic ZrO₂(-111), with 4.5 bridging OH per nm²", "note": "3d5/2 of I in SiH2I2, bonded to Si, and to Zr of the surface; its sort is unchecked against measurements", "r²SCAN": 623.59, "HSE06": 623.6, "PBEsol": 623.71}], "agreement": {"margin": 0.1, "all methods": {"on_each_member's_sign": {"agree": 2, "disagree": 0}, "on_each_pair's_order": {"agree": 1, "disagree": 0}}, "HSE06 against r²SCAN": {"on_each_member's_sign": {"agree": 2, "disagree": 0}, "on_each_pair's_order": {"agree": 1, "disagree": 0}, "mean_difference": 0.03, "mean_absolute_difference_as_percent_of_the_mean_size": 0.0, "mean_absolute_difference_in_changes_between_members_as_percent_of_their_mean_size": 7.1}, "PBEsol against r²SCAN": {"on_each_member's_sign": {"agree": 2, "disagree": 0}, "on_each_pair's_order": {"agree": 1, "disagree": 0}, "mean_difference": 0.115, "mean_absolute_difference_as_percent_of_the_mean_size": 0.0, "mean_absolute_difference_in_changes_between_members_as_percent_of_their_mean_size": 1.8}}}, {"quantity": "shift from free SiH2I2's I bonded to Si, in eV", "methods_and_checks": ["Plane-wave PAW DFT in VASP 6.6.1, as the difference of total energies with and without a core hole, corrected on a surface for the hole's periodic images. Each functional takes the same structure, which r²SCAN+rVV10 in our DFT code relaxed, mostly from a learned potential's proposal. Each element's binding energies are tied to one measured line, so the functionals' agreement on their size shows little, and it's their changes between members that test them. The runs have a frozen core, and on our test molecules r²SCAN's 2p shifts of Al, Si, P and S were on average 6 to 7% larger than all-electron PySCF's, by up to 0.6 eV, and some metals' were off by as large a share or more. A small shift whose initial- and final-state parts nearly cancel can be off by a larger one. A member with unlike atoms of an element gives the sort that its note names. Unless the quantity names an element, that atom can be of another element from one member to the next, as the one that binds comes first. Outside metals each face has its own zero, its vacuum level, so a change of binding energy between faces includes that of their potentials, and spectra wouldn't show it as it stands. Members can differ in their site and coverage, and their own records have the known errors."], "members": [{"member": "bare monoclinic ZrO₂(-111)", "note": "3d5/2 of I in SiH2I2, bonded to Zr of the surface; counted from free SiH2I2's I bonded to Si; its own record has a doubt; its sort is unchecked against measurements", "r²SCAN": -2.49, "HSE06": -2.44, "PBEsol": -2.39}, {"member": "hydroxylated monoclinic ZrO₂(-111), with 4.5 bridging OH per nm²", "note": "3d5/2 of I in SiH2I2, bonded to Si, and to Zr of the surface; counted from free SiH2I2's I bonded to Si; its sort is unchecked against measurements", "r²SCAN": -3.04, "HSE06": -3.04, "PBEsol": -2.94}], "agreement": {"margin": 0.1, "all methods": {"on_each_member's_sign": {"agree": 2, "disagree": 0}, "on_each_pair's_order": {"agree": 1, "disagree": 0}}, "HSE06 against r²SCAN": {"on_each_member's_sign": {"agree": 2, "disagree": 0}, "on_each_pair's_order": {"agree": 1, "disagree": 0}, "mean_difference": 0.025, "mean_absolute_difference_as_percent_of_the_mean_size": 0.9, "mean_absolute_difference_in_changes_between_members_as_percent_of_their_mean_size": 9.1}, "PBEsol against r²SCAN": {"on_each_member's_sign": {"agree": 2, "disagree": 0}, "on_each_pair's_order": {"agree": 1, "disagree": 0}, "mean_difference": 0.1, "mean_absolute_difference_as_percent_of_the_mean_size": 3.6, "mean_absolute_difference_in_changes_between_members_as_percent_of_their_mean_size": 0.0}}}, {"quantity": "shift from the substrate's own line, of a surface atom that the species has changed, in eV", "methods_and_checks": ["Plane-wave PAW DFT in VASP 6.6.1, as the difference of total energies with and without a core hole, corrected on a surface for the hole's periodic images. Each functional takes the same structure, which r²SCAN+rVV10 in our DFT code relaxed, mostly from a learned potential's proposal. Each element's binding energies are tied to one measured line, so the functionals' agreement on their size shows little, and it's their changes between members that test them. The runs have a frozen core, and on our test molecules r²SCAN's 2p shifts of Al, Si, P and S were on average 6 to 7% larger than all-electron PySCF's, by up to 0.6 eV, and some metals' were off by as large a share or more. A small shift whose initial- and final-state parts nearly cancel can be off by a larger one. A member with unlike atoms of an element gives the sort that its note names. Unless the quantity names an element, that atom can be of another element from one member to the next, as the one that binds comes first. Outside metals each face has its own zero, its vacuum level, so a change of binding energy between faces includes that of their potentials, and spectra wouldn't show it as it stands. Members can differ in their site and coverage, and their own records have the known errors."], "members": [{"member": "bare monoclinic ZrO₂(-111)", "note": "3d5/2 of surface Zr bonded to 6 O, and to I of the species; its own record has a doubt; its sort is unchecked against measurements", "r²SCAN": 0.09, "HSE06": 0.1, "PBEsol": 0.06}, {"member": "hydroxylated monoclinic ZrO₂(-111), with 4.5 bridging OH per nm²", "note": "3d5/2 of surface Zr bonded to 6 O, and to I of the species; its sort is unchecked against measurements", "r²SCAN": 0.06, "HSE06": 0.06, "PBEsol": 0.06}], "agreement": {"margin": 0.1, "all methods": {"on_each_member's_sign": {"agree": 0, "disagree": 0, "too_close_to_tell": 2}, "on_each_pair's_order": {"agree": 0, "disagree": 0, "too_close_to_tell": 1}}, "HSE06 against r²SCAN": {"on_each_member's_sign": {"agree": 0, "disagree": 0, "too_close_to_tell": 2}, "on_each_pair's_order": {"agree": 0, "disagree": 0, "too_close_to_tell": 1}, "mean_difference": 0.005, "mean_absolute_difference_as_percent_of_the_mean_size": null, "mean_absolute_difference_in_changes_between_members_as_percent_of_their_mean_size": null}, "PBEsol against r²SCAN": {"on_each_member's_sign": {"agree": 0, "disagree": 0, "too_close_to_tell": 2}, "on_each_pair's_order": {"agree": 0, "disagree": 0, "too_close_to_tell": 1}, "mean_difference": -0.015, "mean_absolute_difference_as_percent_of_the_mean_size": null, "mean_absolute_difference_in_changes_between_members_as_percent_of_their_mean_size": null}}}]}